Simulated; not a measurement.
{"formula": "ScRu6Al5", "space_group": "Immm", "property": "Bader charges", "method": {"name": "r²SCAN, with Bader's analysis of the density", "program": "our DFT code", "known_error": "In our tests on over 100 crystals, our DFT code's and VASP's mean charges of an element differed by 0.01 e in the median, and by about 0.3 e at most, in perchlorates, where our DFT code's match a calculation with all the electrons."}, "notes": ["Sites are numbered by element in the order of the structure's list, and are given only where an element's atoms differ by 0.05 e or more.", "A Bader charge is not an oxidation state: in a salt it's usually smaller, and in an alloy it also counts how the atoms share the space.", "Our own script averages the atoms' charges, and gives any maximum of the density on a bond between two like atoms of a non-metal or metalloid to those atoms.", "Electrons between the atoms, as in an electride, count as an atom's unless the density has a maximum there."], "structure": {"cell": {"a": 4.275, "b": 6.048, "c": 12.797}, "sites": [["Sc", "2a", 0, 0, 0], ["Ru", "4h", 0, 0.2368, 0.5], ["Ru", "8l", 0, 0.2571, 0.171], ["Al", "2d", 0.5, 0, 0.5], ["Al", "4i", 0, 0, 0.3312], ["Al", "4j", 0.5, 0, 0.1637]], "relaxed_in": "r²SCAN", "starting_structure": "a calculated one from the Alexandria database"}, "values": {"mean_charges_e": {"Sc": 1.51, "Ru": -1.87, "Al": 1.94}, "charges_of_unlike_sites_e": {"Al1": 1.94, "Al2": 1.99, "Al3": 1.9}, "mean_basin_volumes_Å3": {"Sc": 9.0, "Ru": 21.5, "Al": 5.5}}, "ground_state": {"method": "r²SCAN", "program": "our DFT code", "energy_above_hull_meV_per_atom": 5, "magnetic_order": "none"}, "run_times": {"this_property": ["Our DFT code, r²SCAN single point with Bader charges (12 atoms, 540 k-points): 38 s on 4 vCPUs (AMD EPYC)."]}}